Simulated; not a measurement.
{"stack_from_the_bottom_up": "NiAl(110) | Si-terminated NiSi2(111)", "subject": "The electrical resistance and the adhesion of a clean, sharp join of two conductors, as at the floor of a via in a chip's wiring.", "series": ["Sharp joins with NiAl(110) (what changes is the other conductor, and with it the match of the lattices)", "Sharp joins with Si-terminated NiSi2(111) (what changes is the other conductor, and with it the match of the lattices)"], "method": {"structure": "Plane-wave PAW r²SCAN in our DFT code, at 0 K, with a smooth cutoff centred on 480 eV and no spin–orbit coupling. The slab has 252 atoms and 139 Å², with vacuum beyond it and a dipole correction. Its crystals share one plane lattice, at which each bulk was relaxed along the normal. Each lead's outer planes keep that bulk's spacing, and the upper ones move as one block. The rest was relaxed with 6 k-points in the plane and 0.2 eV of Gaussian smearing, without spin.", "search": "The learned potentials PET-MAD-XS and PET-MAD proposed forms, in 360 relaxations and short anneals. Those varied each crystal's translation and twin, and the number of each lead's atoms at its face (by whole formula units), which come from or go to its bulk. 2 of 2 independent searches ended within 0.01 J/m² of PET-MAD's lowest. r²SCAN relaxed 6 forms, and the lowest that kept both leads' crystals whole is given. The faces, their terminations and orientation, and the repeat were chosen, and not searched. The interfaces were kept sharp, so mixing and reaction weren't tried.", "resistance": "Landauer transmission at zero bias between two semi-infinite perfect crystals, from plane-wave PAW DFT in our DFT code, in r²SCAN, PBEsol and LAK (the meta-GGA of Lebeda, Aschebrock and Kümmel), all on one structure. The junction's potential comes from a slab of 471 atoms, with about 15 Å or more of each crystal, k-points that span 38 Å or more, a Gaussian smearing of 0.1 eV and no search for lower electronic states. Each crystal's potential comes from a bulk run of its own. The plane waves fade out smoothly around 480 eV in r²SCAN, 360 eV in PBEsol and 570 eV in LAK. The conductance per area, G, is averaged over the electrons' energies at 300 K, with the atoms at rest, and is summed over 42 inequivalent k-points in r²SCAN, on a fixed mesh of 10×8. With G₁ and G₂ the perfect crystals' ballistic conductances, the specific resistance is 1/G − (1/G₁ + 1/G₂)/2, a formula that takes the arriving electrons' directions to be randomised. 1 fΩ m² is 10⁻¹⁵ Ω m².", "adhesion": "The work of adhesion parts two materials. A bare lead is left with a perfect, pure face, for which any atoms come from or go to its bulk. Each half keeps the stack's plane lattice, and was shaken and relaxed by r²SCAN, with no search for reconstructions. The energies are single points with 14 k-points and 0.15 eV of smearing, extrapolated to none, each with a search for lower electronic states, which tries other magnetic orders in r²SCAN only. PBEsol and RPBE use r²SCAN's structures, scaled evenly to their own mean volume of the two leads."}, "checks_and_errors": {"resistance": "This method missed its lab check. On sharp joins of 27 pairs of elemental metals, the main method differed from the resistances measured in cold, mostly sputtered multilayers by a factor of 1.8 on average, with 16 too high, and several off by over threefold. A magnet counted by a quarter of the sum of its two spins' resistances. Without the 4 pairs that mix most in those samples the mean factor was 1.6. Where two pairs' measurements differ by over 75%, it ordered them rightly 83% of the time. Through a layer of h-BN it was many orders of magnitude under the one measurement, whose transferred sheet may not have been in clean contact. We found no usable measurement for a conducting liner, a residue or a compound's join. As a second code, SIESTA with TBtrans repeated 88 of our smaller junctions in PBEsol, on the same structures and by the same formula. Of those, 53 had a liner or residue, and 81 were drawn at random. It gave no result on 2 more. It hadn't finished 2 more. Our DFT code's whole resistance differed from SIESTA's by a median 1.9%, and by at most 17%.", "adhesion": "Works of adhesion missed our lab check, on 12 similar pairs, nearly all with Cu. Clean cells at 0 K differed from the measurements, most of which were made hot, by 99% of their size on average (10 too high).", "our_tests_of_these_stacks": "In 12 stacks, longer leads with refined k-points moved the resistance by under 4%, but by 9% through graphene. In eight, denser k-points moved the work by under 1%. Relaxing 4 Å more of each lead moved the work by up to 3%, and the resistance by up to 4% in six joins and by 5, 9 and 21% through three crystalline films. In 12 joins drawn at random, a search of twice the effort from another seed found a form over 0.01 J/m² lower once, by 0.02 J/m². Another orientation can change both values far more. ", "limits": "A real join is often rough, mixed or contaminated. A small repeat has no widely spaced misfit dislocations, and fixes the crystals' orientation and strain."}, "layers_in_r²SCAN": {"lower NiAl": {"crystal": "CsCl type", "surface_cells": 12, "principal_strains_in_the_plane_percent": [1.4, -1.8], "strain_along_the_normal_percent": -0.2}, "upper NiSi2": {"crystal": "fluorite", "surface_cells": 11, "principal_strains_in_the_plane_percent": [1.8, -1.4], "strain_along_the_normal_percent": -0.2, "least_angle_between_its_closest_rows_and_those_of_the_crystal_below_deg": 6}, "atoms_added_to_the_lower_and_the_upper_lead's_perfect_face": [0, 0]}, "resistance": {"by_method": {"r²SCAN": {"specific_resistance_fOhm_m2": 3.7, "conductance_per_fOhm_m2": 0.1966, "perfect_crystal's_ballistic_conductance_per_fOhm_m2": {"lower NiAl": 1.03, "upper NiSi2": 0.559}, "percent_of_channels_reflected": {"lower NiAl": 80.8, "upper NiSi2": 64.8}, "percent_that_must_reflect_for_want_of_a_channel_at_the_same_wavevector_of_this_cell": {"lower NiAl": 46.0, "upper NiSi2": 0.0}, "change_in_the_resistance_on_every_other_k_point_percent": 4.8}, "PBEsol": {"specific_resistance_fOhm_m2": 3.16, "conductance_per_fOhm_m2": 0.2234, "perfect_crystal's_ballistic_conductance_per_fOhm_m2": {"lower NiAl": 1.03, "upper NiSi2": 0.6}, "percent_of_channels_reflected": {"lower NiAl": 78.4, "upper NiSi2": 62.7}, "percent_that_must_reflect_for_want_of_a_channel_at_the_same_wavevector_of_this_cell": {"lower NiAl": 42.0, "upper NiSi2": 0.0}, "change_in_the_resistance_on_every_other_k_point_percent": 1.9}, "LAK": {"specific_resistance_fOhm_m2": 4.17, "conductance_per_fOhm_m2": 0.1791, "perfect_crystal's_ballistic_conductance_per_fOhm_m2": {"lower NiAl": 1.02, "upper NiSi2": 0.54}, "percent_of_channels_reflected": {"lower NiAl": 82.5, "upper NiSi2": 66.8}, "percent_that_must_reflect_for_want_of_a_channel_at_the_same_wavevector_of_this_cell": {"lower NiAl": 47.0, "upper NiSi2": 0.0}, "change_in_the_resistance_on_every_other_k_point_percent": 5.9}}, "range_across_methods_as_percent_of_their_mean": 27.4, "what_it_adds_to_a_via_of_10_by_10_nm_in_r²SCAN_ohm": 37.0, "specific_resistance_if_the_join_scattered_every_electron_at_random_from_r²SCAN's_leads_fOhm_m2": 1.38}, "adhesion": {"lower NiAl | upper NiSi2": {"work_of_adhesion_J_m2": {"r²SCAN": 2.05, "PBEsol": 2.23, "RPBE": 1.61}, "work_functions_of_the_parted_faces_in_r²SCAN_eV": {"lower half": 4.84, "upper half": 4.64}}}, "with_copper_for_comparison": {"Cu(111) | NiAl(110)": {"specific_resistance_fOhm_m2": {"r²SCAN": 0.364, "PBEsol": 0.358, "LAK": 0.374}, "work_of_adhesion_J_m2": {"r²SCAN": 2.78, "PBEsol": 2.93, "RPBE": 2.12}}}, "bonds_and_charges_in_r²SCAN": {"lower NiAl | upper NiSi2": {"spacing_of_the_two_first_layers_A": 2.01, "their_ranges_of_heights_A": [0.72, 0.24], "pairs_of_the_two_materials": {"Al-Si": {"shortest_A": 2.39, "within_2.78_A": {"per_nm2": 8.7, "mean_A": 2.57}}, "Al-Ni": {"shortest_A": 2.74, "within_3.01_A": {"per_nm2": 2.9, "mean_A": 2.79}}, "Ni-Si": {"shortest_A": 2.19, "within_2.89_A": {"per_nm2": 11.5, "mean_A": 2.43}}, "Ni-Ni": {"shortest_A": 2.52, "within_3.12_A": {"per_nm2": 5.0, "mean_A": 2.82}}}, "atoms_at_the_interface": {"lower NiAl": {"Al": {"atoms": 12, "mean_bader_charge_e": 1.85}, "Ni": {"atoms": 12, "mean_bader_charge_e": -1.53}}, "upper NiSi2": {"Si": {"atoms": 11, "mean_bader_charge_e": 0.04}}}}, "the leads' deeper relaxed planes": {"lower NiAl": {"Al": {"atoms": 24, "mean_bader_charge_e": 1.95}, "Ni": {"atoms": 24, "mean_bader_charge_e": -1.96}}, "upper NiSi2": {"Si": {"atoms": 33, "mean_bader_charge_e": 0.5}, "Ni": {"atoms": 11, "mean_bader_charge_e": -0.97}}}, "net_bader_charge_e_per_nm2": {"lower NiAl": 2.5, "upper NiSi2": -2.5}}, "structure": {"about": "The relaxed slab. Its first 48 atoms and its next 66 are perfect crystal, which the lower and the upper lead continue.", "cell_A": [[9.9984, 0.0, 0.0], [-0.3599, 13.8713, 0.0], [0.0, 0.0, 35.0]], "atoms_A": [["Al", 5.592, 9.248, 8.522], ["Al", 8.865, 11.559, 8.522], ["Al", 2.5, 0.0, 8.522], ["Al", 5.772, 2.312, 8.522], ["Al", 9.045, 4.624, 8.522], ["Al", 2.32, 6.936, 8.522], ["Al", 7.319, 6.936, 8.522], ["Al", 0.593, 9.248, 8.522], ["Al", 3.866, 11.559, 8.522], ["Al", 7.499, 0.0, 8.522], ["Al", 0.773, 2.312, 8.522], ["Al", 4.046, 4.624, 8.522], ["Ni", 3.093, 9.248, 8.522], ["Ni", 6.366, 11.559, 8.522], ["Ni", 0.0, 0.0, 8.522], ["Ni", 3.273, 2.312, 8.522], ["Ni", 6.546, 4.624, 8.522], ["Ni", -0.18, 6.936, 8.522], ["Ni", 4.819, 6.936, 8.522], ["Ni", 8.092, 9.248, 8.522], ["Ni", 1.367, 11.559, 8.522], ["Ni", 4.999, 0.0, 8.522], ["Ni", 8.272, 2.312, 8.522], ["Ni", 1.546, 4.624, 8.522], ["Al", 3.956, 8.092, 6.5], ["Al", 7.229, 10.403, 6.5], ["Al", 0.503, 12.715, 6.5], ["Al", 4.136, 1.156, 6.5], ["Al", 7.409, 3.468, 6.5], ["Al", 0.683, 5.78, 6.5], ["Al", 5.682, 5.78, 6.5], ["Al", 8.955, 8.092, 6.5], ["Al", 2.23, 10.403, 6.5], ["Al", 5.503, 12.715, 6.5], ["Al", 9.135, 1.156, 6.5], ["Al", 2.41, 3.468, 6.5], ["Ni", 1.456, 8.092, 6.5], ["Ni", 4.729, 10.403, 6.5], ["Ni", 8.002, 12.715, 6.5], ["Ni", 1.636, 1.156, 6.5], ["Ni", 4.909, 3.468, 6.5], ["Ni", 8.182, 5.78, 6.5], ["Ni", 3.183, 5.78, 6.5], ["Ni", 6.456, 8.092, 6.5], ["Ni", -0.27, 10.403, 6.5], ["Ni", 3.003, 12.715, 6.5], ["Ni", 6.636, 1.156, 6.5], ["Ni", -0.09, 3.468, 6.5], ["Si", 2.85, 3.866, 22.768], ["Si", 9.245, 2.604, 22.768], ["Si", 5.642, 1.343, 22.768], ["Si", 2.039, 0.082, 22.768], ["Si", 8.075, 12.693, 22.768], ["Si", 4.472, 11.432, 22.768], ["Si", 0.869, 10.171, 22.768], ["Si", 7.264, 8.91, 22.768], ["Si", 3.661, 7.649, 22.768], ["Si", 0.058, 6.388, 22.768], ["Si", 6.453, 5.127, 22.768], ["Ni", 3.488, 1.755, 23.542], ["Ni", 9.883, 0.494, 23.542], ["Ni", 5.92, 13.105, 23.542], ["Ni", 2.317, 11.844, 23.542], ["Ni", 8.713, 10.583, 23.542], ["Ni", 5.11, 9.322, 23.542], ["Ni", 1.507, 8.061, 23.542], ["Ni", 7.902, 6.8, 23.542], ["Ni", 4.299, 5.538, 23.542], ["Ni", 0.696, 4.277, 23.542], ["Ni", 7.091, 3.016, 23.542], ["Si", 1.334, 2.167, 24.316], ["Si", 7.729, 0.906, 24.316], ["Si", 3.766, 13.517, 24.316], ["Si", 0.163, 12.256, 24.316], ["Si", 6.558, 10.995, 24.316], ["Si", 2.955, 9.734, 24.316], ["Si", 9.351, 8.472, 24.316], ["Si", 5.747, 7.211, 24.316], ["Si", 2.144, 5.95, 24.316], ["Si", 8.54, 4.689, 24.316], ["Si", 4.937, 3.428, 24.316], ["Si", 4.269, 5.528, 25.872], ["Si", 0.666, 4.267, 25.872], ["Si", 7.061, 3.006, 25.872], ["Si", 3.458, 1.745, 25.872], ["Si", 9.854, 0.484, 25.872], ["Si", 5.891, 13.094, 25.872], ["Si", 2.288, 11.833, 25.872], ["Si", 8.683, 10.572, 25.872], ["Si", 5.08, 9.311, 25.872], ["Si", 1.477, 8.05, 25.872], ["Si", 7.872, 6.789, 25.872], ["Ni", 4.907, 3.418, 26.646], ["Ni", 1.304, 2.156, 26.646], ["Ni", 7.699, 0.895, 26.646], ["Ni", 3.736, 13.506, 26.646], ["Ni", 0.133, 12.245, 26.646], ["Ni", 6.529, 10.984, 26.646], ["Ni", 2.925, 9.723, 26.646], ["Ni", 9.321, 8.462, 26.646], ["Ni", 5.718, 7.201, 26.646], ["Ni", 2.115, 5.94, 26.646], ["Ni", 8.51, 4.679, 26.646], ["Si", 2.753, 3.829, 27.42], ["Si", 9.148, 2.568, 27.42], ["Si", 5.545, 1.307, 27.42], ["Si", 1.942, 0.046, 27.42], ["Si", 7.977, 12.657, 27.42], ["Si", 4.374, 11.396, 27.42], ["Si", 0.771, 10.135, 27.42], ["Si", 7.166, 8.874, 27.42], ["Si", 3.563, 7.613, 27.42], ["Si", -0.04, 6.352, 27.42], ["Si", 6.356, 5.09, 27.42], ["Al", 0.461, 12.715, 14.752], ["Al", 4.148, 1.108, 14.468], ["Al", 7.506, 3.567, 14.43], ["Al", 0.802, 5.813, 14.543], ["Al", 3.965, 8.019, 14.512], ["Al", 7.135, 10.424, 14.648], ["Al", 2.193, 10.345, 14.599], ["Al", 5.375, 12.679, 14.404], ["Al", 9.088, 1.214, 14.533], ["Al", 2.495, 3.413, 14.545], ["Al", 5.787, 5.731, 14.531], ["Al", 9.09, 8.193, 14.704], ["Ni", 7.847, 12.757, 14.484], ["Ni", 1.503, 1.241, 14.838], ["Ni", 4.976, 3.394, 15.113], ["Ni", 8.288, 5.851, 14.546], ["Ni", 1.547, 8.059, 14.396], ["Ni", 4.682, 10.294, 14.448], ["Ni", 9.597, 10.512, 14.433], ["Ni", 2.955, 12.687, 14.559], ["Ni", 6.742, 1.184, 14.85], ["Ni", 0.009, 3.561, 14.535], ["Ni", 3.262, 5.702, 14.61], ["Ni", 6.425, 8.04, 14.712], ["Al", 8.781, 11.613, 12.522], ["Al", 2.397, 0.028, 12.63], ["Al", 5.78, 2.322, 12.658], ["Al", 9.131, 4.66, 12.522], ["Al", 2.399, 6.878, 12.503], ["Al", 5.618, 9.192, 12.547], ["Al", 0.59, 9.287, 12.534], ["Al", 3.784, 11.544, 12.531], ["Al", 7.415, 0.04, 12.564], ["Al", 0.796, 2.298, 12.59], ["Al", 4.125, 4.567, 12.6], ["Al", 7.376, 6.967, 12.578], ["Ni", 6.323, 11.52, 12.539], ["Ni", 9.93, 0.005, 12.584], ["Ni", 3.272, 2.282, 12.484], ["Ni", 6.628, 4.654, 12.492], ["Ni", -0.138, 6.991, 12.605], ["Ni", 3.094, 9.225, 12.548], ["Ni", 8.101, 9.265, 12.62], ["Ni", 1.266, 11.605, 12.616], ["Ni", 4.876, 0.005, 12.495], ["Ni", 8.292, 2.336, 12.538], ["Ni", 1.652, 4.594, 12.558], ["Ni", 4.909, 6.876, 12.571], ["Al", 7.223, 10.395, 10.536], ["Al", 0.473, 12.729, 10.548], ["Al", 4.123, 1.158, 10.507], ["Al", 7.429, 3.466, 10.521], ["Al", 0.711, 5.785, 10.545], ["Al", 3.978, 8.072, 10.54], ["Al", 8.973, 8.106, 10.55], ["Al", 2.215, 10.416, 10.545], ["Al", 5.472, 12.71, 10.533], ["Al", 9.121, 1.154, 10.54], ["Al", 2.423, 3.463, 10.523], ["Al", 5.706, 5.778, 10.522], ["Ni", 4.718, 10.389, 10.555], ["Ni", 7.961, 12.724, 10.524], ["Ni", 1.618, 1.154, 10.536], ["Ni", 4.937, 3.458, 10.548], ["Ni", 8.216, 5.794, 10.529], ["Ni", 1.472, 8.104, 10.547], ["Ni", 6.49, 8.084, 10.539], ["Ni", -0.274, 10.423, 10.533], ["Ni", 2.953, 12.73, 10.547], ["Ni", 6.611, 1.163, 10.545], ["Ni", -0.069, 3.46, 10.536], ["Ni", 3.212, 5.753, 10.521], ["Si", 0.15, 0.502, 16.684], ["Si", 6.186, 13.239, 16.614], ["Si", 2.483, 11.943, 16.637], ["Si", 8.944, 10.662, 16.575], ["Si", 5.338, 9.389, 16.452], ["Si", 1.56, 8.103, 16.588], ["Si", 7.911, 6.87, 16.528], ["Si", 4.344, 5.417, 16.603], ["Si", 0.728, 4.217, 16.61], ["Si", 6.99, 2.937, 16.682], ["Si", 3.637, 1.904, 16.692], ["Ni", 0.359, 12.296, 17.471], ["Ni", 6.761, 11.044, 17.329], ["Ni", 3.1, 9.778, 17.274], ["Ni", 9.42, 8.492, 17.408], ["Ni", 5.799, 7.243, 17.301], ["Ni", 2.178, 5.933, 17.281], ["Ni", 8.546, 4.691, 17.227], ["Ni", 5.021, 3.469, 17.627], ["Ni", 1.508, 2.2, 17.42], ["Ni", 7.945, 0.959, 17.363], ["Ni", 3.968, 13.585, 17.327], ["Si", 8.193, 12.697, 18.089], ["Si", 4.576, 11.439, 18.029], ["Si", 0.942, 10.149, 18.082], ["Si", 7.283, 8.914, 18.074], ["Si", 3.653, 7.638, 18.017], ["Si", 0.036, 6.363, 18.03], ["Si", 6.471, 5.172, 18.108], ["Si", 2.859, 3.898, 18.16], ["Si", 9.304, 2.644, 18.066], ["Si", 5.733, 1.333, 18.154], ["Si", 2.179, 0.099, 18.147], ["Si", 1.433, 2.199, 19.695], ["Si", 7.847, 0.937, 19.667], ["Si", 3.886, 13.535, 19.651], ["Si", 0.285, 12.281, 19.725], ["Si", 6.67, 11.033, 19.633], ["Si", 3.067, 9.754, 19.598], ["Si", 9.426, 8.5, 19.676], ["Si", 5.821, 7.246, 19.614], ["Si", 2.209, 5.976, 19.613], ["Si", 8.603, 4.72, 19.582], ["Si", 5.016, 3.46, 19.815], ["Ni", 2.094, 0.099, 20.47], ["Ni", 8.111, 12.7, 20.443], ["Ni", 4.505, 11.427, 20.408], ["Ni", 0.917, 10.154, 20.439], ["Ni", 7.262, 8.919, 20.432], ["Ni", 3.665, 7.64, 20.397], ["Ni", 0.067, 6.368, 20.4], ["Ni", 6.49, 5.162, 20.455], ["Ni", 2.846, 3.891, 20.479], ["Ni", 9.272, 2.63, 20.42], ["Ni", 5.692, 1.322, 20.469], ["Si", 9.92, 0.508, 21.21], ["Si", 5.957, 13.087, 21.219], ["Si", 2.36, 11.837, 21.213], ["Si", 8.744, 10.581, 21.199], ["Si", 5.116, 9.318, 21.202], ["Si", 1.525, 8.047, 21.2], ["Si", 7.928, 6.821, 21.212], ["Si", 4.317, 5.563, 21.213], ["Si", 0.699, 4.293, 21.226], ["Si", 7.129, 3.031, 21.215], ["Si", 3.528, 1.768, 21.225]]}, "run_times": ["r²SCAN relaxation of a bulk crystal, in our DFT code (2 atoms): 6 s on 8 vCPUs (AMD EPYC).", "r²SCAN relaxation of a bulk crystal, in our DFT code (3 atoms): 9 s on 16 vCPUs (AMD EPYC).", "r²SCAN relaxation of the bulk crystals on their common plane lattice, in our DFT code (3 atoms): 152 s on 16 vCPUs (Intel Xeon).", "search for the stack's forms with the learned potentials PET-MAD-XS and PET-MAD, 2 runs (252 atoms): 1,651 to 1,842 s each on 16 vCPUs (AMD EPYC).", "r²SCAN relaxation of the stack, in our DFT code, 3 runs (247 to 252 atoms): 749 to 4,167 s each on 32 vCPUs (Intel Xeon).", "r²SCAN relaxation of the stack, in our DFT code, 3 runs (248 to 250 atoms): 23 to 33 s each on one H100.", "r²SCAN single point of a strained bulk crystal, in our DFT code, 2 runs (2 to 3 atoms): 65 to 188 s each on 16 vCPUs (Intel Xeon).", "r²SCAN single point, in our DFT code, 3 runs (120 to 252 atoms): 44 to 81 s each on one H100.", "r²SCAN relaxation of one of the parted halves, in our DFT code, 2 runs (120 to 132 atoms): 16 to 17 s each on one H100.", "PBEsol relaxation of a bulk crystal, in our DFT code (2 atoms): 8 s on 8 vCPUs (AMD EPYC).", "PBEsol relaxation of a bulk crystal, in our DFT code (3 atoms): 8 s on 16 vCPUs (AMD EPYC).", "PBEsol single point, in our DFT code, 3 runs (120 to 252 atoms): 29 to 44 s each on one H100.", "RPBE relaxation of a bulk crystal, in our DFT code (2 atoms): 11 s on 8 vCPUs (AMD EPYC).", "RPBE relaxation of a bulk crystal, in our DFT code (3 atoms): 15 s on 16 vCPUs (AMD EPYC).", "RPBE single point, in our DFT code, 3 runs (120 to 252 atoms): 23 to 46 s each on one H100.", "r²SCAN transmission in our DFT code (471 atoms): 409 s on one H100.", "PBEsol transmission in our DFT code (471 atoms): 193 s on one H100.", "LAK transmission in our DFT code (471 atoms): 574 s on one H100."]}